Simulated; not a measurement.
{"formula": "SbSI", "space_group": "Pnma", "property": "the electronic and static permittivities, Born charges and optical vibrations at Γ", "method": {"name": "the dielectric response, starting from the crystal as relaxed in RPBE", "program": "our DFT code", "run_in": "RPBE", "as_run": ["Our DFT code calculated the response to a field and the vibrations at Γ by perturbation theory in RPBE, for the relaxed crystal."], "by_quantity": ["birefringence: RPBE, of the electrons alone, at long wavelengths; in size", "refractive index: RPBE, of the electrons alone, at long wavelengths"], "in_general": "Perturbation theory gives the electronic permittivity and, except in most magnets, the Born charges. Where it can't take the ground state's functional, another stands in. Harmonic vibrations give the ions' part. Against measurements, r²SCAN's electronic permittivity was typically 5% off (HSE06's 2%), at worst 31% high or 66% low, and the top frequency 3%. Across 120 crystals, r²SCAN's static permittivity was typically 4% off below 20, and 21% above. Our DFT code gives the electrons' response and force constants. A repeat uses VASP. Our own scripts take slopes where runs give only forces or Berry phases, impose symmetry and sum rules, find the modes, and apply Gonze and Lee's formulas."}, "notes": ["Our DFT code calculated the response to a field and the vibrations at Γ by perturbation theory in RPBE, for the relaxed crystal."], "caution": "Some of these results are doubtful; see the notes after them.", "structure": {"cell": {"a": 11.596, "b": 4.226, "c": 11.898}, "sites": [["Sb", "4c", 0.063, 0.25, 0.1193], ["S", "4c", 0.3752, 0.25, 0.478], ["I", "4c", 0.0289, 0.25, 0.7102]], "relaxed_in": "RPBE", "starting_structure": "a measured one from the Crystallography Open Database"}, "values": {"electronic_permittivity": 4.8, "static_permittivity": null, "refractive_index": 2.191, "birefringence": 1.25, "lowest_optical_vibration_at_Γ_in_cm⁻¹": -14, "highest_vibration_at_Γ_without_the_longitudinal_shift_in_cm⁻¹": 336, "highest_vibration_at_Γ_with_the_longitudinal_shift_in_cm⁻¹": 339}, "notes_on_the_results": {"notes": ["Electronic permittivity ε∞, with the ions held: 2.50 along a, 8.01 along b and 3.89 along c, with a mean of 4.80. Well below the gap and above the vibrations, the mean gives a refractive index of 2.191, and the birefringence is 1.250.", "Born charges in e, as means over directions: Sb +3.25 (principal values +0.75, +2.29 and +6.71), S −1.74 (principal values −3.64, −1.25 and −0.32), I −1.51 (principal values −3.06, −1.28 and −0.18).", "The static permittivity is too unsure to count as a result. A polar vibration, at 14i cm⁻¹, is too near zero to tell whether the crystal would distort, since for such a vibration a real frequency under 20 cm⁻¹ can't be told from an imaginary one. From the electrons and the real vibrations alone, the static permittivity would be 3.09 along a, 12.8 along b and 5.90 along c, with a mean of 7.26.", "Optical vibrations at Γ, without the longitudinal shift, run from 14i to 336 cm⁻¹, and number 33. Other imaginary ones lie at 10i and 3i cm⁻¹. The lowest one's kinetic energy is 56% Sb and 40% I, and the highest one's 78% S and 22% Sb. With the field that a long polar wave brings, the highest frequency in any direction is 339 cm⁻¹."], "on_the_method": {"caveats": ["Other imaginary ones lie at 10i and 3i cm⁻¹.", "The static permittivity is too unsure to count as a result. A polar vibration, at 14i cm⁻¹, is too near zero to tell whether the crystal would distort, since for such a vibration a real frequency under 20 cm⁻¹ can't be told from an imaginary one.", "Its layers, chains or molecules are all but unbound in this functional, so its volume probably depends on where the relaxation stopped."]}}, "run_times": {"this_calculation": ["Our DFT code, RPBE DFPT Γ-point phonons, permittivity and Born charges with their ground state (12 atoms, 32 k-points, 192-point k-mesh for the field's response in a reduced basis): 7.4 min on 16 vCPUs (AMD EPYC).", "Our DFT code, RPBE DFPT Γ-point phonons with their ground state (12 atoms, 108 k-points): 2.3 min on 16 vCPUs (AMD EPYC).", "Together these used 2.6 vCPU-hours."]}}